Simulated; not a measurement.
{"property": "binding energies and charge levels of a defect pair", "host": "α-quartz SiO₂", "formula": "SiO2", "space_group": "P3_221", "defect": "N on a site of O next to an interstitial H", "symbol": "N_O–H_i", "method": "The defects' values and the gaps are calculated by DFT, and not measured. The main ones are the hybrid HSE06's, with PBE0's and r²SCAN's beside them where those were obtained. The program is the DFT code, a plane-wave PAW code, at 420 eV, with one mean-value k-point in each supercell. In every functional the cell is held at r²SCAN's lattice, and the host's sites and the distances between them are r²SCAN's. At each charge r²SCAN relaxed many starts in the small cell (sites, bonds made or broken, spins and random moves), and the best of those in the main cell. HSE06 then relaxed the best few at the charges that might be stable, with further starts where a carrier might settle on one atom. PBE0, whose gap is wider, relaxed HSE06's lowest states again. Charged cells have Kumagai and Oba's correction (Phys. Rev. B 89, 195205), by our own code, with the static permittivity. Band edges are the perfect crystal's in the same functional, a hybrid's from a coarse mesh plus r²SCAN's change to a fine one, and they aren't shifted to the measured gap. As a check of the size, r²SCAN's lowest structures were relaxed again in the large cell. There is no spin–orbit coupling, dispersion term or vibrational energy. Each run's spin is collinear and fixed. Open shells with no net spin were tried only on dangling bonds in a covalent crystal, or where some moments had turned over by themselves. Holes on separate anions were mostly tried only with parallel spins, so their net spin is undecided.", "known_error": "Against 60 measured levels of pairs, most of them in Si and none a deep one in an oxide, this method's HSE06 missed by 0.09 eV on average and by at most 0.42, so close levels or spins may be in the wrong order, and 14 of the 60 came out metastable or at or beyond a band's edge. Against 18 measured binding energies HSE06 missed by 0.21 eV on average and by at most 0.74, nearly always binding too strongly. Other functionals' values weren't checked against measurements. Levels in wide-gap oxides and nitrides are probably less sure, since they move with the share of exact exchange. The large cell moved about 95% of r²SCAN's levels and bindings by 0.09 eV or less, though it tends to move a layered host's further. Searching 61 defects again, with three times the random moves, found a lower state in HSE06 for 5 of them, by 0.2 to 0.5 eV, and at 7 of 183 stable charges.", "definitions": "The two parts are nearest neighbours of their kinds of site, and an interstitial lies beside its partner or on an atom beside it. A binding energy is the separate parts' energy less the pair's, so it's positive where they attract. At a fixed charge the parts share it in the cheapest way that their counted states allow, which may leave a hole (h⁺) or an electron (e⁻) to the crystal. At a given Fermi level each has its own stable charge, and electrons come and go at that level. A neutral defect is the lowest of its neutral state and its charged ones with their carriers given to the crystal, at the band's edge or self-trapped. Each charge has the lowest sites, shape and spin that were found for it, so a level may join states on unlike sites. Levels are thermodynamic. Stable charges, structures and unlabelled values are HSE06's. A level at or just beyond an edge is of a localised state, and may lie inside the real gap, above all where HSE06's is too narrow. Another functional's values are for the same charges, from its own valence band, and may lie outside its own gap. They're left out where no such state was obtained in it, or its lowest isn't counted. A state isn't counted if a carrier has over 30% of its weight spread on the far half of the atoms, so shallow, hydrogen-like levels are missing, and such a donor or acceptor shows as charged across the gap. Nor is one in which the host breaks down at an extreme charge, by joining its anions with more holes than the parts bring or by further atoms leaving their sites, though most that have a milder charge's shape do count, as do most pairs with v_O at +2. Such states weren't searched in full. A state's energy is its cell's less the perfect cell's, with its electrons exchanged at the valence band's top and no reservoir for its atoms. Its nearest atoms are in Å from its middle. An atom's moment is the spin in its share of the cell, which can be a neighbour's dangling bond's. A small v is a vacancy.", "notes_with_values_in_HSE06_unless_they_name_another_method": ["Some of these results are doubtful; see the notes after them."], "band_gap_eV": {"HSE06": 7.78, "PBE0": 8.55, "r2SCAN": 6.6}, "binding_energies": {"at_fixed_charge": [{"reaction": "N_O(0) + H_i(+1) → N_O–H_i(+1)", "binding_eV": {"HSE06": 1.15, "PBE0": 1.15, "r2SCAN": 1.22, "r2SCAN_in_the_large_cell": 1.23}}, {"reaction": "N_O(-1) + H_i(+1) → N_O–H_i(0)", "binding_eV": {"HSE06": 3.7, "PBE0": 3.7, "r2SCAN": 3.67, "r2SCAN_in_the_large_cell": 3.68}}, {"reaction": "N_O(-1) + H_i(-1) → N_O–H_i(-2)", "binding_eV": {"HSE06": -0.93, "PBE0": -0.93, "r2SCAN": -0.93}}], "by_fermi_level_in_HSE06": [{"fermi_level": "the valence band's top", "reaction": "N_O(+1) + H_i(+1) + e⁻ → N_O–H_i(+1)", "binding_eV": {"HSE06": -0.16}}, {"fermi_level": "mid-gap", "reaction": "N_O(-1) + H_i(+1) → N_O–H_i(0)", "binding_eV": {"HSE06": 3.7}}, {"fermi_level": "the conduction band's bottom", "reaction": "N_O(-1) + H_i(-1) → N_O–H_i(-2)", "binding_eV": {"HSE06": -0.93}}], "between_neutral_defects_in_HSE06": {"binding_eV": {"HSE06": 5.53}, "with_their_carriers_in_the_crystal": []}}, "stable_charges_in_HSE06": [1, 0, -2], "charge_transition_levels": [{"transition": "(+1/0)", "above_valence_band_eV": {"HSE06": 1.19, "PBE0": 1.59, "r2SCAN": 0.46, "r2SCAN_in_the_large_cell": 0.46}, "below_conduction_band_in_HSE06_eV": 6.59}, {"transition": "(0/-2)", "above_valence_band_eV": {"HSE06": 7.44, "PBE0": 7.84, "r2SCAN": 6.5}, "below_conduction_band_in_HSE06_eV": 0.34}], "levels_of_metastable_charges_between": [{"transition": "(-1/-2)", "above_valence_band_eV": {"HSE06": 6.31, "r2SCAN": 5.45}, "below_conduction_band_in_HSE06_eV": 1.47}], "parts_alone": {"N_O": {"stable_charges_in_HSE06": [1, 0, -1], "charge_transition_levels": [{"transition": "(+1/0)", "above_valence_band_eV": {"HSE06": 1.32, "PBE0": 1.71, "r2SCAN": 0.52, "r2SCAN_in_the_large_cell": 0.52}, "below_conduction_band_in_HSE06_eV": 6.47}, {"transition": "(0/-1)", "above_valence_band_eV": {"HSE06": 3.74, "PBE0": 4.14, "r2SCAN": 2.9, "r2SCAN_in_the_large_cell": 2.91}, "below_conduction_band_in_HSE06_eV": 4.04}]}, "H_i": {"stable_charges_in_HSE06": [1, -1], "charge_transition_levels": [{"transition": "(+1/-1)", "above_valence_band_eV": {"HSE06": 5.12, "PBE0": 5.52, "r2SCAN": 4.2, "r2SCAN_in_the_large_cell": 4.21}, "below_conduction_band_in_HSE06_eV": 2.66}], "levels_of_metastable_charges_between": [{"transition": "(+1/0)", "above_valence_band_eV": {"HSE06": 5.57, "PBE0": 5.96, "r2SCAN": 4.54, "r2SCAN_in_the_large_cell": 4.53}, "below_conduction_band_in_HSE06_eV": 2.21}, {"transition": "(0/-1)", "above_valence_band_eV": {"HSE06": 4.68, "PBE0": 5.08, "r2SCAN": 3.87, "r2SCAN_in_the_large_cell": 3.89}, "below_conduction_band_in_HSE06_eV": 3.11}]}}, "states": [{"method": "HSE06", "charge": 1, "stable_for_fermi_levels_eV": [0.0, 1.19], "net_spin_μB": 1, "structure": "One N lies 0.33 Å from a 2-fold site of O, with 1 H at 1.03 Å and 2 Si at 1.80 to 1.81 Å. One H lies between the sites, with 1 N at 1.03 Å, 1 O at 2.12 Å and 2 Si at 2.39 to 2.41 Å. Those two atoms are 1.03 Å apart. Its largest moments, in μB, are 0.82 on N.", "energy_eV": {"HSE06": 166.371}, "of_which_Kumagai_Oba_correction_eV": 0.385, "nearest_atoms": ["N -0.07 -0.51 0.03", "H 0.07 0.51 -0.03", "Si -1.59 -1.02 -0.81", "Si 1.09 -1.33 1.15", "O -0.04 2.59 0.34"]}, {"method": "HSE06", "charge": 0, "stable_for_fermi_levels_eV": [1.19, 7.44], "net_spin_μB": 0, "structure": "One H lies between the sites, with 1 N at 1.01 Å, 2 Si at 2.25 to 2.28 Å and 3 O at 2.30 to 2.64 Å. One N lies on a 2-fold site of O, with 1 H at 1.01 Å and 2 Si at 1.69 Å. Those two atoms are 1.01 Å apart.", "energy_eV": {"HSE06": 167.562}, "of_which_Kumagai_Oba_correction_eV": 0, "nearest_atoms": ["H 0.06 -0.50 0.04", "N -0.06 0.50 -0.04", "Si -1.55 0.95 0.64", "Si 0.98 1.19 -1.18"]}, {"method": "HSE06", "charge": -1, "stable_for_fermi_levels_eV": null, "net_spin_μB": 1, "structure": "One H lies between the sites, with 1 N at 1.08 Å, 3 Si at 2.28 to 2.30 Å and 1 O at 2.59 Å. One N lies on a 2-fold site of O, with 1 H at 1.08 Å and 2 Si at 1.67 Å. Those two atoms are 1.08 Å apart. Its largest moments, in μB, are 0.28 on H and 0.28 on Si.", "energy_eV": {"HSE06": 176.132}, "of_which_Kumagai_Oba_correction_eV": 0.332}, {"method": "HSE06", "charge": -2, "stable_for_fermi_levels_eV": [7.44, 7.78], "net_spin_μB": 0, "structure": "One N lies on a 2-fold site of O, with 2 Si at 1.61 to 1.62 Å. One H lies between the sites, with 1 Si at 1.50 Å. Those two atoms are 2.71 Å apart.", "energy_eV": {"HSE06": 182.442}, "of_which_Kumagai_Oba_correction_eV": 1.377, "nearest_atoms": ["N -0.46 -0.82 -0.97", "H 0.46 0.82 0.97", "Si -0.71 1.64 1.44", "Si 0.51 -0.16 -2.07", "Si -1.88 -0.41 -0.31", "O -0.27 2.75 0.24", "O -0.23 1.27 3.05"], "next_state_found": {"method": "HSE06", "higher_by_eV": {"HSE06": 0.03}, "net_spin_μB": 0, "structure": "One N lies on a 2-fold site of O, with 2 Si at 1.60 to 1.62 Å. One H lies between the sites, with 1 Si at 1.50 Å. Those two atoms are 2.58 Å apart."}}], "search": {"charges_tried": [-4, -3, -2, -1, 0, 1, 2], "r2SCAN_relaxations_in_the_small_cell": 417, "r2SCAN_relaxations_in_the_main_cell": 39, "HSE06_relaxations": 15}, "host_crystal": {"lattice": "relaxed in r²SCAN", "primitive_cell_Å": ["4.9208 0.0000 0.0000", "-2.4604 4.2615 0.0000", "0.0000 0.0000 5.4165"], "atoms_Å": ["Si 2.3079 0.0000 3.6110", "Si -1.1539 1.9987 1.8055", "Si 1.3064 2.2628 0.0000", "O -1.0889 3.1153 2.9720", "O 0.3069 1.7608 1.1665", "O 0.7820 3.6469 4.7775", "O 3.2424 0.6146 2.4444", "O 1.3715 1.1462 4.2499", "O 2.7673 2.5007 0.6389"], "static_permittivity_in_r2SCAN_xx_yy_zz": [4.4, 4.4, 4.6], "supercells": {"small": {"atoms": 72, "nearest_image_Å": 10.1}, "main": {"atoms": 144, "nearest_image_Å": 13, "matrix": [[-2, 1, 0], [-2, -3, 0], [2, 1, 2]], "k_point": [0.23, -0.23, -0.25]}, "large": {"atoms": 288, "nearest_image_Å": 16.9}}}, "notes_on_the_results": {"notes_with_values_in_HSE06_unless_they_name_another_method": ["N_O–H_i(-2) was, in r²SCAN, 0.13 eV lower with its parts further apart, which isn't counted."]}, "run_times": ["search of many r²SCAN relaxations, four at a time, in the small cell, 10 runs (72 to 73 atoms): 513 to 1,175 s each on 16 vCPUs (AMD EPYC).", "r²SCAN relaxation, in the main cell, 40 runs: 29 to 379 s each on 8 vCPUs (AMD EPYC).", "HSE06 band edges, in the primitive cell (9 atoms): 14 s on 32 vCPUs (AMD EPYC).", "r²SCAN band edges, in the primitive cell, 2 runs (9 atoms): 5 to 16 s each on 32 vCPUs (AMD EPYC).", "HSE06 relaxation, in the main cell, 16 runs: 5 to 20 s each on one H100.", "r²SCAN relaxation, in the large cell: 27 s on 32 vCPUs (AMD EPYC).", "r²SCAN relaxation, in the large cell, 3 runs: 5 to 8 s each on one H100.", "PBE0 relaxation, in the main cell, 4 runs: 5 to 7 s each on one H100.", "PBE0 band edges, in the primitive cell (9 atoms): 12 s on 32 vCPUs (AMD EPYC)."]}